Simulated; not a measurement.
{"formula": "CrRhTe4", "space_group": "P2/m", "property": "magnetic ground state among collinear orders", "method": {"name": "r²SCAN+rVV10", "program": "dft", "known_error": "On metals of V to Ni other than oxides and halides in our tests, it told rightly whether a magnet has a net moment or is an antiferromagnet in 82 of 96, made strong magnets' net moments 14% too large on average, and gave moments to 13 of 22 that have no magnetic order. Its competing phases and elements may have used any of our builds. Put on one zero, their energies agreed within 0.13 meV per atom in nine of ten, but about one magnetic run in fifty ended in another state."}, "notes": ["The moments are spins alone, and a site's is that within a sphere whose radius is about 0.4 of its atom's shortest bond.", "A label such as Te1 counts that element's sites, in the structure's order.", "The values with spin–orbit coupling rest on a further run, with no atom moved and the spins started along c. All the others leave it out.", "Plain r²SCAN's moments in the antiferromagnetic metals that we tested were about right where the measured ones are large, but 1 to 2 μB too high where those are about 2 μB or less. Plain r²SCAN also gives moments, small or large, to many metals that have no magnetic order."], "caution": "Some of these results are doubtful; see the notes after them.", "values": {"magnetic_order": "antiferromagnetic", "kind_of_order_is_decided_in_this_method": true, "net_moment_μB_per_formula_unit": 0.0, "site_moments_μB": {"Cr": [3.02, -3.02], "Rh": [0.03, -0.03], "Te1": [0.07, -0.07], "Te2": [0.1, -0.1]}, "with_spin_orbit": {"sizes_of_spin_moments_μB": {"Cr": 3.03}}, "without_it_on_the_same_k_points": {"sizes_of_spin_moments_μB": {"Cr": 3.02}}, "list_of_orders": [{"order": "the ground state's order (spins opposed in none of the Cr–Cr pairs at 3.91 Å, all at 5.78 Å and none at 6.65 Å)", "energy_meV_per_magnetic_atom": -12.2}, {"order": "spins opposed in none of the Cr–Cr pairs at 3.91 Å, none at 5.78 Å and all at 6.65 Å", "energy_meV_per_magnetic_atom": -5.9}, {"order": "spins opposed in none of the Cr–Cr pairs at 3.91 Å, all at 5.78 Å and all at 6.65 Å", "energy_meV_per_magnetic_atom": -1.6}, {"order": "parallel spins", "energy_meV_per_magnetic_atom": 0}, {"order": "spins opposed in all of the Cr–Cr pairs at 3.91 Å, none at 5.78 Å and all at 6.65 Å", "energy_meV_per_magnetic_atom": 36}]}, "structure": {"cell": {"a": 5.744, "b": 3.911, "c": 6.68, "beta": 90.39}, "sites": [["Cr", "1a", 0, 0, 0], ["Rh", "1f", 0, 0.5, 0.5], ["Te", "2m", 0.2512, 0, 0.6597], ["Te", "2n", 0.259, 0.5, 0.1706]], "relaxed_in": "r²SCAN+rVV10", "starting_structure": "a calculated one from the Alexandria database"}, "ground_state": {"method": "r²SCAN+rVV10", "program": "dft", "energy_above_hull_meV_per_atom": 58}, "notes_on_the_results": {"notes": ["By their coarse meshes of k-points, the list's energies can be several meV off.", "Spins are parallel out to 3.91 Å, and opposed in all of the Cr–Cr pairs at 5.74 Å and in none at 6.68 Å. The spins form alternating (100) layers, 5.7 Å apart.", "This is the lowest state found from nine collinear starts. The list's distances and energies, per Cr, are from rougher runs with fewer k-points, on the structure relaxed from parallel spins. With the two compared states relaxed and with the full k-points, this state lies 11.1 meV per Cr below parallel spins. The list leaves out further states, from +36 up."]}}